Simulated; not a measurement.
{"material": "amorphous La₀.₇Ta₀.₃O₁.₈ on Ge", "family": "amorphous insulators on silicon, germanium and other cubic channels", "design": {"channel": "Ge", "host": "La", "guest": "Ta", "share": 0.3, "nitrogen": 0}, "what": "band alignment of amorphous La₀.₇Ta₀.₃O₁.₈ and Ge(001), as the mean of 10 stacks", "method": "A stack is periodic, with two abrupt interfaces on Ge(001), and has no native oxide, interlayer, hydrogen or fixed charge. The insulator has just enough extra anions to take the electrons of the faces' cut bonds. The insulator was melted and quenched between the faces by the learned potential PET-MAD, with every mass set to 25 u, under restraints that keep the channel whole, its back bonds free of anions, the anions apart and the film unpolarised. Then r²SCAN relaxed it for up to about eight steps at one k-point, with the channel's inner planes held, and lined up the two sides by the potentials at their atoms. The insulator's edges are medians over 6 cells of the glass alone, which PET-MAD quenched and r²SCAN relaxed. They are from PBE0 with 1/ε∞ of exact exchange, in one snapshot of PET-MAD's zero-point and 300 K vibrations. The channel's edges are HSE06's at r²SCAN's lattice, with the valence edge raised as spin–orbit coupling raises r²SCAN's. The code is our DFT code, but for the channel's lattice and spin–orbit shift and the glass's ε∞, which are VASP's. The optical permittivity is from r²SCAN in VASP.", "check_against_measurements": {"summary": "This method failed its check, against internal photoemission from one group on 12 channels and photoemission from seven groups on silicon. Between channels, a change in the insulator's conduction edge over the channel's valence edge was 0.68 eV off (root mean square), where 0.5 was allowed and predicting no change gives 0.70. A change of insulator was 0.69 eV off for electrons, against 0.64, and 0.87 for holes, against 0.92. Without silica, both were about twice as far off as predicting no change. Against internal photoemission, the conduction edges of insulators other than silica lay 0.5 eV too low on silicon, on average, and 0.5 eV too high on germanium. Barriers for holes were 0.7 eV too high on average, and Al₂O₃'s and HfO₂'s on silicon 0.9 to 2.3 eV too high. Nine of the alloy channels weren't compared, SiGe among them. The channel's gap, which the barrier for electrons subtracts, is unchecked, as are the density, the permittivity and the bonds.", "properties": {}}, "caveats": ["The potential feels no long-range field, and it sets where the ions near the interface end up, and so the interface's dipole. Melting eight pairs again in r²SCAN moved their mean barriers by up to 0.7 eV, and the standard errors leave that out.", "A stack has a gap if r²SCAN gives it over 0.3 eV at its one k-point. The others are averaged in, and the mean is unsound if they are the majority.", "By our own rule, a cell is partly crystallised if its cations' strongest Bragg peak is over half a perfect crystal's. Glassy ones have 0.15 to 0.4 of it, and some lie between.", "The hybrid's gaps of these glasses can miss those of real films by about 2 eV either way. Silica's is 9.9 eV against a measured 8.9 (Afanas'ev and Stesmans, 2000)."], "against_photoemission": "This very pair wasn't compared. In the check's Hf₂La₂O₇ on Ge, the insulator's conduction edge over the channel's valence edge is 0.71 eV above one group's measured value, and the barrier for holes is 0.65 eV below what follows from that group's gap of the insulator. This design may miss by another amount.", "percent_of_stacks_with_a_gap": 80.0, "channel_gap_ev": 0.618, "values": {"electron_barrier_ev": 2.734, "hole_barrier_ev": 2.319, "insulator_gap_ev": 5.67, "density_g_cm3": 6.672, "optical_permittivity": 4.055}, "standard_errors_of_sampling": {"electron_barrier_ev": 0.107, "hole_barrier_ev": 0.087, "insulator_gap_ev": 0.102, "density_g_cm3": 0.039, "optical_permittivity": 0.033}, "standard_deviation_between_stacks_ev": 0.244, "with_the_glass_edges_from": {"r2scan": {"electron_barrier_ev": 2.212, "hole_barrier_ev": 1.422}, "hse06": {"electron_barrier_ev": 2.602, "hole_barrier_ev": 2.079}, "dielectric_dependent_pbe0_at_rest": {"electron_barrier_ev": 2.942, "hole_barrier_ev": 2.466}}, "partly_crystallised_but_counted_with_the_rest": {"stacks": "0 of 10", "cells_of_the_glass": "0 of 6"}, "definitions": "The barrier for holes is the channel's valence edge less the insulator's, and that for electrons is the insulator's conduction edge less the channel's. By our own rule, the glass's valence edge passes over one filled level for every 20 anions, which in oxides usually puts it 0.2 to 0.7 eV under the highest, and with nitrogen can put it further. Its conduction edge passes over up to as many empty levels that are spread over fewer than ten atoms.", "run_times": ["r²SCAN and HSE06 on the channel's crystal in our DFT code (8 atoms): 44 s on 16 vCPUs (Intel Xeon).", "melt, quench and vibrations of the glass with PET-MAD, 6 runs (95 atoms): 2,157 to 3,503 s each on 4 vCPUs (AMD EPYC).", "r²SCAN relaxation of the glass in our DFT code, 6 runs (95 atoms): 153 to 1,189 s each on 16 vCPUs (AMD EPYC, Intel Xeon).", "levels of the glass in our DFT code, once with HSE06 and twice with dielectric-dependent PBE0, 6 runs (95 atoms): 379 to 467 s each on 16 vCPUs (AMD EPYC, Intel Xeon).", "melt and quench of the insulator on the channel with PET-MAD, 10 runs (216 atoms): 802 to 1,340 s each on 16 vCPUs (AMD EPYC).", "r²SCAN relaxation of the stack in our DFT code, 10 runs (216 atoms): 286 to 861 s each on 16 vCPUs (AMD EPYC, Intel Xeon)."]}